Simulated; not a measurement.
{"formula": "Ba2Ni4Ga3Si", "space_group": "P-4m2", "property": "optical response and colour of a metal", "method": {"name": "r²SCAN", "program": "dft", "known_error": "In our tests on 21 metals, its reflectance near 633 nm missed the measured one by 4 percentage points in the median, but by 19 to 28 in copper, TiN and AuAl₂, and in an earlier test by 38 in VN."}, "notes": ["The spectrum is that of independent particles, without local fields or spin–orbit coupling. The free electrons' damping isn't calculated, but taken as 0.1 eV. The transitions between bands are smeared by 0.1 eV, and their lifetimes, which would smooth peaks and dips, are left out.", "A reflectance is a flat surface's at normal incidence, and the colour is that of its mirror reflection in daylight. They and ε are means over polarisations. The film is free-standing and has that mean ε, and the sunlight is AM1.5G. The sphere is far smaller than the wavelength, and a value for a range is a mean over photon energy.", "The lowest plasmon is taken as the first energy at which ε₁ rises through zero with an ε₂ under 2, or under 5 if that zero is sharp. The strongest peak of energy loss can lie far higher. Over 8 eV ε₁ often grazes zero, so the plasmon can be many eV wide, and another zero could have counted. Its energy hasn't been tested against measurement."], "caution": "The crystal's structure or ground state is in some doubt; see the notes after the results.", "structure": {"cell": {"a": 4.186, "c": 11.366}, "sites": [["Ba", "2g", 0, 0.5, 0.2525], ["Ni", "1a", 0, 0, 0], ["Ni", "1b", 0.5, 0.5, 0], ["Ni", "2g", 0, 0.5, 0.5925], ["Ga", "1c", 0.5, 0.5, 0.5], ["Ga", "2g", 0, 0.5, 0.905], ["Si", "1d", 0, 0, 0.5]], "relaxed_in": "r²SCAN", "starting_structure": "a guess, made by putting other elements into a known structure and scaling its cell"}, "values": {"unscreened_plasma_energy_of_free_electrons_eV": 4.22, "least_unscreened_plasma_energy_over_polarisations_eV": 2.7, "polarisation_of_plasmon_and_onset": "across c", "lowest_plasmon_eV": 11.57, "interband_onset_eV": null, "reflectance_percent": {"450 nm": 44, "550 nm": 52, "633 nm": 60, "650 nm": 61}, "permittivity_at_633_nm": {"ε1": -7.0, "ε2": 12}, "interband_ε2": {"0.5 eV": 45, "0.75 eV": 39, "1 eV": 28, "1.25 eV": 20, "1.5 eV": 20, "2 eV": 12, "3 eV": 7.1, "5 eV": 5.0}, "plasmonic_quality_−ε1/ε2_at_633_nm": 0.56, "colour_CIELAB": {"L*": 78, "a*": 0, "b*": 9, "C*": 9}, "sunlight_absorbed_by_an_opaque_piece_percent": 40, "daylight_through_a_10_nm_film_percent": 37, "width_of_hyperbolic_range_eV": 0.0, "absorption_of_a_small_sphere_in_water_um2_per_um3": {"400 to 700 nm": 27, "700 to 1350 nm": 6.2}, "mean_interband_ε2_from_800_to_2500_nm": 29}, "ground_state": {"method": "r²SCAN", "program": "dft", "energy_above_hull_meV_per_atom": 156, "magnetic_order": "none"}, "notes_on_the_results": {"notes": ["The free electrons' plasma energy is 4.22 eV (4.8 across c and 2.7 along c). The plasmon is given for light polarised across c, where the crystal conducts best. That polarisation's ε₁ first rises through zero at 6.04 eV, but with an ε₂ of 4.1 that is too damped to count as a plasmon. With such a loss a zero counts only if its width is under a fifth of its energy, and this one's width is 3.17 eV. The lowest zero that is sharp, or has little loss, is the plasmon at 11.57 eV.", "Up to 8 eV, the mean ε₂ of the transitions between bands has a local peak of 5.5 at 6.9 eV. For light polarised across c, the ε₂ of the transitions between bands is already over 1 at 0.3 eV, the lowest energy that is looked at, so no onset is given. A clear window, in which it stays under 1 just above the plasmon, is looked for only where the plasmon lies under 5 eV.", "At 633 nm, depending on the polarisation, it reflects 61% across c and 57% along c, a contrast of 4 points.", "The absorption of a small sphere of it in water has no strong, clear peak between 0.5 and 5 eV, but rises to 74 μm² per μm³ by 5 eV. The sphere's plasmon needs ε₁ near −3.5 and a small ε₂.", "From 2.61 eV to 4.42 eV, ε₁ is negative for one polarisation and positive for another, and that is the widest of several such stretches. But to count as hyperbolic it has to be larger in size than ε₂ in both, and no such range is 0.05 eV wide. Within that stretch it comes nearest at 3.98 eV, where ε is −1.4 + 5.6i across c and 1.4 + 5.7i along c.", "The remaining notes are on the crystal's structure and ground state.", "The crystal's relaxation moved far from the starting structure."]}, "run_times": {"this_property": ["r²SCAN single point with independent-particle optics (10 atoms, 288 k-points, 159 bands, k·p interpolation between the k-points): 2.8 min on 4 vCPUs (AMD EPYC)."]}}